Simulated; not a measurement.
{"formula": "MgZn4Al", "space_group": "Immm", "property": "orbital make-up of the electronic states", "method": {"name": "r²SCAN, with Löwdin's projections of the states", "program": "our DFT code", "known_error": "In our tests on 61 crystals, our DFT code and VASP agreed within 0.05 eV on a centre and 1 point on a share nine times in ten, but another choice of orbitals often changes a share by 10 to 60% of itself, and typically moves a centre by 0.1 eV, or by 0.3 for an early metal's d and 0.7 for a metal's p."}, "notes": ["Our DFT code projects the states on free atoms' orbitals, made orthogonal by Löwdin's method, and our own script averages over energy, so counts and shares are approximate.", "A shell's centre is the mean energy of the middle 80% of its filled states, over all its element's atoms, and its marks are the means around their 10% and 90% points. Its count includes its share of the bonds, so a formally empty shell has one too.", "In our tests against measurement (in arXiv:1505.05245 and arXiv:2007.11150), r²SCAN put the d states of Zn and Cd 1.6 to 3.2 eV too high.", "Energies are from the Fermi level, and states are counted down to −17 eV. A shell may have gaps between its marks, so its centre is a mean and needn't be a level. Weight in a distant band can pull a mark far out, and the centre too.", "Densities of states are of both spins, and are converged to about 5%, except beside narrow peaks and in dips. Those at the Fermi level are averaged over about 0.1 eV, so beside a steep edge they take in its tail."], "caution": "Some of these results are doubtful; see the notes after them.", "values": {"filled_shells": {"Zn 3d": {"electrons_per_atom": 10.0, "centre_eV": -7.94, "lower_mark_eV": -8.4, "upper_mark_eV": -7.4}, "Al 3p": {"electrons_per_atom": 3.3, "centre_eV": -4.16, "lower_mark_eV": -8.3, "upper_mark_eV": -1.0}}, "states_at_the_fermi_level_per_eV_per_atom": 0.28, "mean_states_per_eV_per_atom_in_ranges_from_the_fermi_level": {"−1.5 to 0 eV": 0.28, "−0.3 to 0 eV": 0.28, "0 to 0.3 eV": 0.3, "0 to 1.5 eV": 0.32}, "shares_at_the_fermi_level_percent": {"Al 3p": 17, "Zn 3d": 2, "the rest": 81}, "states_at_the_fermi_level_per_eV_per_atom_of_its_element": {"Zn 3d": 0.008, "Al 3p": 0.29}}, "structure": {"cell": {"a": 4.171, "b": 6.073, "c": 7.607}, "sites": [["Mg", "2a", 0, 0, 0], ["Zn", "8l", 0, 0.2288, 0.3364], ["Al", "2d", 0.5, 0, 0.5]], "relaxed_in": "r²SCAN", "starting_structure": "a calculated one from the Alexandria database"}, "ground_state": {"method": "r²SCAN", "program": "our DFT code", "energy_above_hull_meV_per_atom": 104, "magnetic_order": "none"}, "notes_on_the_results": {"notes": ["Within 1.5 eV of the Fermi level the density of states, per eV and atom and averaged over about 0.1 eV, is highest (0.34) at +0.95 eV. Within 1.5 eV of the Fermi level it is lowest (0.26) at −0.55 eV.", "The rest of the states lies in shells that aren't named, such as most elements' outer s, or in no orbital, as between the atoms. At the Fermi level it is so large that the named shells are a poor description. Most metals' empty p shells aren't projected on, so their neighbours' counts and shares take in part of that weight."]}, "run_times": {"this_property": ["Our DFT code, r²SCAN single point with density of states (6 atoms, 10×10×10 k-mesh, 19×19×19 k-mesh for the density of states): 38 s on 16 vCPUs (Intel Xeon)."]}}